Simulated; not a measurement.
{"formula": "Ba6RhS2I3", "space_group": "C2/m", "property": "relaxed structure and formation energy", "method": {"name": "r²SCAN+rVV10", "program": "dft", "known_error": "On compounds with a large volume per atom in our tests, it missed measured formation enthalpies by 0.06 eV per atom and volumes by 1.7% on average. Its competing phases and elements may have used any of our builds. Put on one zero, their energies agreed within 0.13 meV per atom in nine of ten, but about one magnetic run in fifty ended in another state."}, "notes": ["A learned potential took the relaxation's first steps, and DFT finished it. No distortion of lower symmetry was looked for, except any that an order of spins or orbitals brings, so the crystal may be unstable against one.", "The values with spin–orbit coupling rest on a further run, with no atom moved and the spins started along c. All the others leave it out.", "The hull is built from a list of measured and predicted phases of these elements, in the same method. Most of those were relaxed by a learned potential and then loosely by DFT, which in a few left the potential's cell as it was.", "In our tests the cohesive energies of 22 transition metals missed by 0.4 eV per atom on average, and a compound carries its elements' errors in proportion.", "The states at the Fermi level are averaged over about 0.1 eV.", "A label such as Ba1 counts that element's sites, in the structure's order.", "Our list of phases has no other structure of this formula, so none was compared.", "r²SCAN+rVV10 can give a metal moments that are too large, or that the real one lacks, and can choose the wrong order."], "values": {"formation_energy_eV_per_atom": -1.685, "energy_above_hull_meV_per_atom": 12, "cohesive_energy_eV_per_atom": 4.16, "band_gap_eV": 0.0, "states_at_fermi_level_per_eV_per_atom": 0.43, "unenhanced_sommerfeld_coefficient_mJ_per_K2_per_mol_of_atoms": 1.01, "density_g_per_cm3": 4.99, "volume_Å3_per_atom": 38.03, "magnetic_order": "ferromagnetic", "kind_of_order_is_decided_in_this_method": true, "net_moment_μB_per_formula_unit": 1.82, "formation_energy_with_spin_orbit_eV_per_atom": -1.677, "band_gap_with_spin_orbit_eV": 0.0, "states_at_fermi_level_with_spin_orbit_per_eV_per_atom": 0.43, "dimensions_of_bonding": 3, "is_polar": false, "nearest_neighbours_Å": {"Ba–Rh": 2.99, "Ba–S": 3.14, "Ba–I": 3.58}, "neighbours": {"Ba1": "2 S at 3.16 Å, 1 Rh at 3.20 Å and 3 I (1 at 3.62 and 2 at 3.64 Å)", "Ba2": "1 Rh at 2.99 Å, 2 S at 3.14 and 3.21 Å and 3 I (1 at 3.58, 1 at 3.64 and 1 at 3.70 Å)", "Rh": "6 Ba (4 at 2.99 and 2 at 3.20 Å) [octahedron, angles 86 to 94°]", "S": "6 Ba (2 at 3.14, 2 at 3.16 and 2 at 3.21 Å)", "I1": "6 Ba (4 at 3.58 and 2 at 3.62 Å)", "I2": "6 Ba (4 at 3.64 and 2 at 3.70 Å)"}, "lowest_mixture_of_other_formulas": [{"formula": "Ba4RhSI2", "space_group": "P2/m", "share_of_atoms": 0.667, "formation_energy_eV_per_atom": -1.521, "structure_is_from": "Alexandria"}, {"formula": "Ba2SI", "space_group": "R-3m", "share_of_atoms": 0.333, "formation_energy_eV_per_atom": -2.049, "structure_is_from": "Alexandria"}], "energy_above_that_mixture_meV_per_atom": 12}, "structure": {"cell": {"a": 8.047, "b": 13.801, "c": 8.676, "beta": 108.71}, "sites": [["Ba", "4i", 0.2673, 0, 0.7951], ["Ba", "8j", 0.2243, 0.1577, 0.1973], ["Rh", "2a", 0, 0, 0], ["S", "4g", 0, 0.3304, 0], ["I", "2d", 0, 0.5, 0.5], ["I", "4h", 0, 0.1712, 0.5]], "relaxed_in": "r²SCAN+rVV10", "before_relaxation": {"source": "a calculated one from the Alexandria database", "space_group": "C2/m", "cell": {"a": 8.134, "b": 14.052, "c": 8.805, "beta": 108.02}, "sites": [["Ba", "4i", 0.2601, 0, 0.8011], ["Ba", "8j", 0.2275, 0.1617, 0.1973], ["Rh", "2a", 0, 0, 0], ["S", "4g", 0, 0.3331, 0], ["I", "2d", 0, 0.5, 0.5], ["I", "4h", 0, 0.1691, 0.5]]}}, "notes_on_the_results": {"notes": ["Through its 2 S and 3 I, each Ba shares edges with 8 Ba, and corners with 9 Ba (Ba–S/I–Ba 75 to 180°). That count leaves out Rh.", "The formation energy is relative to bcc Ba, fcc Rh, orthorhombic S₈ and solid I₂."]}, "run_times": {"relaxation_and_ground_state": ["The learned potential PET-MAD, first guess at the structure, which DFT may not use (12 atoms): 15 s on 4 vCPUs (Intel Xeon).", "r²SCAN+rVV10 single point (12 atoms, 3×3×3 k-mesh, spin-polarised): 40 s on 4 vCPUs (Intel Xeon).", "r²SCAN+rVV10 single point, 9 runs (light settings): from 11 s (12 atoms, 100 k-points) to 78 s (24 atoms, 60 k-points, spin-polarised) on 16 vCPUs, summing to 5.2 min.", "r²SCAN+rVV10 relaxation, 4 runs (12 atoms): from 31 s (100 k-points, 10 steps) to 1.8 min (100 k-points, spin-polarised, 8 steps) on 16 vCPUs (Intel Xeon), summing to 3.9 min.", "r²SCAN+rVV10 single point with band energies, 3 runs (12 atoms, 192 k-points, spin-polarised): from 57 s (bands at 17 k-points) to 77 s (bands at 150 k-points) on 16 vCPUs (Intel Xeon), summing to 3.4 min.", "r²SCAN+rVV10 single point with density of states (12 atoms, 45 k-points, 360-point k-mesh for the density of states, spin-polarised): 43 s on 16 vCPUs (Intel Xeon).", "r²SCAN+rVV10+SOC single point with density of states (12 atoms, 45 k-points, 360-point k-mesh for the density of states): 3.3 min on 16 vCPUs (Intel Xeon).", "Together these used 4.4 vCPU-hours."]}}